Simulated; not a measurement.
{"formula": "YScAu6", "space_group": "C2/m", "property": "Mössbauer parameters", "of": {"nucleus": "197Au"}, "method": {"name": "r²SCAN", "program": "dft", "known_error": "Those of linear gold(I) were 11 to 38% too small, and those of square-planar gold(III) up to 1.9 mm/s off, most of all where the measured one is near zero."}, "notes": ["Spin–orbit coupling is left out, which can move the gradients at and beside Au. In our tests it moved some heavy elements' by next to nothing, and Bi's in Bi₂Se₃ by over half.", "Where the asymmetry is near 1, the signs and Vzz's axis say little.", "The line was fitted to shifts from −1.47 to +2.45 mm/s, so one outside that range may be further off."], "caution": "Some of these results are doubtful; see the notes after them.", "structure": {"cell": {"a": 9.077, "b": 4.359, "c": 8.706, "beta": 118.35}, "sites": [["Y", "2a", 0, 0, 0], ["Sc", "2c", 0, 0, 0.5], ["Au", "4i", 0.2467, 0, 0.8607], ["Au", "4i", 0.2524, 0, 0.3844], ["Au", "4i", 0.4935, 0, 0.2522]], "relaxed_in": "r²SCAN", "starting_structure": "a calculated one from the Alexandria database"}, "values": {"sites": {"Au1": {"isomer_shift_mm_per_s": null, "quadrupole_splitting_mm_per_s": 0.57, "Vzz_1e21_V_per_m2": 4.82, "asymmetry": 0.87, "Vzz_axis": "at 29° to its shortest bond (to Sc)"}, "Au2": {"isomer_shift_mm_per_s": null, "quadrupole_splitting_mm_per_s": -0.28, "Vzz_1e21_V_per_m2": -2.4, "asymmetry": 0.75, "Vzz_axis": "along a"}, "Au3": {"isomer_shift_mm_per_s": null, "quadrupole_splitting_mm_per_s": -0.86, "Vzz_1e21_V_per_m2": -8.14, "asymmetry": 0.1, "Vzz_axis": "at 52° to its shortest bond (to Au)"}}}, "ground_state": {"method": "r²SCAN", "program": "dft", "energy_above_hull_meV_per_atom": 58, "magnetic_order": "none"}, "notes_on_the_results": {"notes": ["The parameters are for atoms at rest. Velocities are for the γ ray of 77.3 keV. The splitting has the sign of eQVzz, for the ground level's tabulated quadrupole moment Q of +547 mb (Stone, IAEA, INDC(NDS)-0833, 2021). A site's number counts its element's sites in the structure's order.", "At Au1 the isomer shift comes out as +3.91 mm/s.", "At Au2 the isomer shift comes out as +3.12 mm/s.", "At Au2, a coarser mesh of k-points changes the quadrupole splitting by 0.02 mm/s.", "At Au3 the isomer shift comes out as +2.03 mm/s.", "By Löwdin's projections in the DFT code, Au1's d orbitals hold 9.66 electrons, and dxy + dx²−y² − (dxz + dyz)/2 − dz² is −0.01, with z along the axis of Vzz; Au2's d orbitals hold 9.68 electrons, and dxy + dx²−y² − (dxz + dyz)/2 − dz² is +0.01, with z along the axis of Vzz; Au3's d orbitals hold 9.70 electrons, and dxy + dx²−y² − (dxz + dyz)/2 − dz² is −0.03, with z along the axis of Vzz. These counts move charge from anions to cations, so they compare only between sites with like neighbours, and to about 0.03 electron. A positive imbalance makes Vzz more positive, but uneven p orbitals, which aren't counted, often outweigh it.", "The isomer shift is against a source in Pt, from the density at the nucleus by a straight line that is fitted to the measured shifts of 12 sites. It misses those by nearly a fifth of their range, so the shift isn't given as a value.", "The remaining notes are on the crystal's structure and ground state.", "Another structure of this formula, one from OQMD in space group Pmm2, lies 45 meV per atom below the crystal."]}, "run_times": {"this_property": ["r²SCAN single point with electric field gradients (8 atoms, 2,688 k-points): 3.0 min on 16 vCPUs (Intel Xeon).", "r²SCAN single point with electric field gradients on a coarser k-mesh as a check (8 atoms, 1,200 k-points): 2.0 min on 4 vCPUs (Intel Xeon).", "r²SCAN single point (8 atoms, 576 k-points): 12 s on 16 vCPUs (AMD EPYC).", "Together these used 59 vCPU-minutes."]}}